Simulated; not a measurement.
{"layers_of": "CH3", "formula": "CH3", "series": "Only the coverage changes.", "face": "CsCl-type RuSi(110)", "about": "Part of a network of reactions for the thermal atomic layer deposition of RuSi on itself. The slab was cut from the crystal at rev-vdW-DF2's lattice (a = 2.931 Å), and is 6.3 Å thick, with its lowest 50% of atoms held and Ru and Si outermost. In rev-vdW-DF2 it had the lowest surface energy of 8 endings of 5 low-index faces that aren't polar, each in its smallest cell, at chemical potentials midway between those of the film's equilibria with its two neighbouring solids. In rev-vdW-DF2's tests of this slab with Cl, CO and an adatom, a finer k-mesh than the energies' moved an energy of adsorption by up to 0.03 eV (1.5%), a wider cell (where the site was the same) by 0.02 eV (1.1%), and more held layers by 0.04 eV (2.2%), where the percentages are of those energies' mean size. The film is taken to be this form of the crystal, though it may grow in another, or be amorphous.", "method": "Plane-wave PAW DFT in our DFT code. rev-vdW-DF2 made the structures and vibrations, from starts that learned potentials proposed, and r²SCAN+rVV10, optB88-vdW and RPBE are single points on those structures. optB88-vdW is close kin to rev-vdW-DF2, so their agreement shows little. RPBE has no dispersion, so it binds large fragments too weakly, to the slab and to each other. A star marks what is adsorbed. Energies are electronic, with no zero-point energy unless they say so. PET-MAD ran with D3 dispersion. The slab is Ru32Si32, with its lowest 32 atoms held, in a cell of 0.97 nm² by 22.5 Å, with a dipole correction. Its k-mesh is 2×2 shifted for structures and 3×3 for energies, which are extrapolated from a Gaussian smearing of 0.2 eV. Each energy had a search for lower electronic states. rev-vdW-DF2's also tested for a magnet, and the other methods have spin only where it found one. Each layer is the lowest that was found with every copy whole and touching the slab, and with no atom of the slab over about 1.8 Å from its site. It has to repeat with the cell, so an order that doesn't fit is missed. Copies may not come within bonding distance, of about 1.25 single bonds, except by metal, Si or B atoms, or as bare P. Nothing here tests a layer against breaking up, or against a compound of the film.", "known_errors": ["Against 9 binding energies of H, O and small molecules on Ru, Rh and Ir, derived from measurements, the mean absolute error was 0.33 eV (29% of the mean size) in rev-vdW-DF2, 0.49 (43%) in r²SCAN+rVV10, 0.33 (29%) in optB88-vdW and 0.29 (25%) in RPBE. In rev-vdW-DF2, all of them were too strong. RPBE's error is mostly that of NH₃ and two alkanes, which it binds too weakly or not at all. In rev-vdW-DF2, 7 differences between them of over 0.2 eV (0.61 on average) were 25% off, and 100% had the right sign. So rev-vdW-DF2 missed our pass mark (0.2 eV and 25%, with differences under 50% off and 85% right in sign). Trends between faces are barely tested. No measured case had a halogen, a precursor or a large ligand, or was on Mo or a compound.", "Against the 7 densest layers seen in vacuum on Ru and Rh, the mean absolute error was 0.10 of a layer (17% of the mean size) in rev-vdW-DF2, 0.14 (23%) in r²SCAN+rVV10, 0.10 (17%) in optB88-vdW and 0.08 (14%) in RPBE. Ours end where one more molecule binds by under 30 kT, partly at assumed temperatures, and Cl's and Br's were 56% and 31% too dense in rev-vdW-DF2, though slow sticking may limit the measured ones. Against 2 measured falls of binding with coverage on Ru, the mean absolute error was 0.18 eV (41% of the mean size) in rev-vdW-DF2, 0.15 (34%) in r²SCAN+rVV10, 0.18 (40%) in optB88-vdW and 0.07 (16%) in RPBE. So rev-vdW-DF2 met our pass mark (20% in the layers, and 0.2 eV and 50% in the falls). No measured case was of a large ligand, or on Mo or a compound.", "For 42 random fragments and faces, a search twice as long from another seed differed by 0.010 eV a copy on average over 216 counts (4% of their mean change with coverage), and 0.24 at worst, where no atom of the slab had moved by over 0.8 Å. Where one had, it was 0.037 eV a copy on average over 69 counts (11% of their mean change with coverage), and 0.23 at worst.", "In 54 random cases with no spin in the narrower cells, VASP's r²SCAN+rVV10 gave the changes in a copy's mean energy with coverage within 0.011 eV of this program's on average (2.4% of their mean size), and 0.05 eV at worst."], "search": "At each count the learned potential PET-MAD began 80 to 96 relaxations, of ordered and random arrangements and of changes to the lowest. Another learned potential also ranked the lowest, with short anneals. DFT relaxed up to 5 of each count, and a lower one may exist.", "reaction": "CH3(g) → CH3*", "how_to_read": "A further copy's energy is the mean for those added since the row before. Structures have z from the clean slab's highest atom, and leave out H. Distances between copies leave out H. Only the last listed copy vibrates, with everything else still, and it needn't be a typical one.", "clean_face_in_rev-vdW-DF2": {"sides_Å": [[10.15, 0.0], [-3.38, 9.57]], "repeats_of_its_smallest_cell": 8, "work_function_eV": 5.14, "highest_atoms_Å": "Si 6.77 5.98 -2.09; Si 1.69 5.98 -2.09; Si 5.08 3.59 -2.09; Si 8.46 1.20 -2.09; Si 0.00 3.59 -2.09; Si 3.38 1.20 -2.09; Si 3.38 8.38 -2.09; Si -1.69 8.37 -2.09; Ru 4.23 5.98 -2.18; Ru -0.85 5.98 -2.18; Ru 2.54 3.59 -2.18; Ru 5.92 1.20 -2.18; Ru 7.61 3.59 -2.18; Ru 0.85 1.20 -2.18; Ru 0.85 8.37 -2.18; Ru 5.92 8.37 -2.18; Si 5.08 7.18 0.00; Si 0.00 7.18 0.00; Si 3.39 4.79 0.00; Si 6.77 2.39 0.00; Si -1.69 4.79 0.00; Si 1.69 2.39 0.00; Si 5.08 0.00 0.00; Si 0.00 0.00 0.00; Ru 5.92 4.79 -0.15; Ru 0.85 4.79 -0.15; Ru 4.23 2.39 -0.15; Ru 7.62 0.00 -0.15; Ru -0.85 2.39 -0.15; Ru 2.54 0.00 -0.15; Ru 2.54 7.18 -0.15; Ru -2.54 7.18 -0.15"}, "layers": [{"copies": 1, "per_nm²": 1.0, "each_further_copy_eV": {"rev-vdW-DF2": -1.84, "r²SCAN+rVV10": -1.68, "optB88-vdW": -1.8, "RPBE": -1.34, "range": "0.50 eV, 30% of their mean size (0.16 eV without RPBE)", "signs": "agree"}, "in_rev-vdW-DF2": {"copies_by_their_bonds": {"C to 1 Ru": 1}, "bonds_to_the_slab_Å": {"C–Ru": "2.20"}, "mean_bader_charge_e": -0.22, "work_function_eV": 5.09, "largest_move_of_a_slab_atom_Å": 0.1, "the_last_copy's_wavenumbers_cm-1": "53 99 134 412 706 715 1143 1399 1406 2950 3039 3045", "structure_Å": "C 2.62 7.14 2.15"}}, {"copies": 4, "per_nm²": 4.1, "each_further_copy_eV": {"rev-vdW-DF2": -1.89, "r²SCAN+rVV10": -1.75, "optB88-vdW": -1.85, "RPBE": -1.35, "range": "0.54 eV, 32% of their mean size (0.14 eV without RPBE)", "signs": "agree"}, "mean_of_all_copies_eV": {"rev-vdW-DF2": -1.88, "r²SCAN+rVV10": -1.73, "optB88-vdW": -1.84, "RPBE": -1.35}, "in_rev-vdW-DF2": {"copies_by_their_bonds": {"C to 1 Ru": 4}, "bonds_to_the_slab_Å": {"C–Ru": "2.20"}, "to_the_nearest_other_copy_Å": "4.14", "mean_bader_charge_e": -0.22, "work_function_eV": 4.88, "largest_move_of_a_slab_atom_Å": 0.07, "the_last_copy's_wavenumbers_cm-1": "75 116 142 412 709 715 1143 1400 1408 2950 3035 3038", "structure_Å": "C 2.60 7.14 2.13; C 5.99 4.75 2.13; C -0.78 2.35 2.13; C -0.78 9.53 2.13"}}, {"copies": 6, "per_nm²": 6.2, "each_further_copy_eV": {"rev-vdW-DF2": -1.71, "r²SCAN+rVV10": -1.53, "optB88-vdW": -1.69, "RPBE": -1.03, "range": "0.68 eV, 46% of their mean size (0.18 eV without RPBE)", "signs": "agree"}, "mean_of_all_copies_eV": {"rev-vdW-DF2": -1.82, "r²SCAN+rVV10": -1.66, "optB88-vdW": -1.79, "RPBE": -1.24}, "in_rev-vdW-DF2": {"copies_by_their_bonds": {"C to 1 Ru": 6}, "bonds_to_the_slab_Å": {"C–Ru": "2.19 to 2.20"}, "to_the_nearest_other_copy_Å": "3.31 to 3.33", "mean_bader_charge_e": -0.22, "work_function_eV": 4.92, "largest_move_of_a_slab_atom_Å": 0.14, "the_last_copy's_wavenumbers_cm-1": "84 112 260 421 685 720 1140 1399 1403 2962 3056 3086", "structure_Å": "C 2.70 7.52 2.12; C 6.20 5.06 2.12; C -1.13 2.12 2.12; C -1.01 9.23 2.12; C 4.05 2.52 2.17; C 1.03 4.66 2.17"}}, {"copies": 7, "per_nm²": 7.2, "each_further_copy_eV": {"rev-vdW-DF2": -1.76, "r²SCAN+rVV10": -1.6, "optB88-vdW": -1.97, "RPBE": -1.17, "range": "0.80 eV, 49% of their mean size (0.37 eV without RPBE)", "signs": "agree"}, "mean_of_all_copies_eV": {"rev-vdW-DF2": -1.81, "r²SCAN+rVV10": -1.65, "optB88-vdW": -1.81, "RPBE": -1.23}, "in_rev-vdW-DF2": {"copies_by_their_bonds": {"C to 1 Ru": 5, "C to 1 Si": 2}, "bonds_to_the_slab_Å": {"C–Ru": "2.18 to 2.21", "C–Si": "1.93"}, "to_the_nearest_other_copy_Å": "3.16 to 3.41", "mean_bader_charge_e": -0.34, "work_function_eV": 4.73, "largest_move_of_a_slab_atom_Å": 0.56, "the_last_copy_is_bonded": "C to 1 Ru", "the_last_copy's_wavenumbers_cm-1": "174 225 293 422 704 728 1143 1407 1417 2959 3039 3066", "structure_Å": "C 7.48 6.97 2.17; C 2.65 0.14 2.15; C 9.54 2.04 2.13; C 3.77 4.54 2.40; C 6.40 2.30 2.44; C 2.89 7.82 2.06; C 0.59 5.02 2.15"}}, {"copies": 8, "per_nm²": 8.2, "each_further_copy_eV": {"rev-vdW-DF2": -1.54, "r²SCAN+rVV10": -1.67, "optB88-vdW": -1.47, "RPBE": -0.53, "range": "1.14 eV, 88% of their mean size (0.20 eV without RPBE)", "signs": "agree"}, "mean_of_all_copies_eV": {"rev-vdW-DF2": -1.78, "r²SCAN+rVV10": -1.66, "optB88-vdW": -1.77, "RPBE": -1.15}, "in_rev-vdW-DF2": {"copies_by_their_bonds": {"C to 1 Ru": 4, "C to 1 Si": 4}, "bonds_to_the_slab_Å": {"C–Ru": "2.18 to 2.19", "C–Si": "1.93 to 1.94"}, "to_the_nearest_other_copy_Å": "3.04 to 3.19", "mean_bader_charge_e": -0.44, "work_function_eV": 4.51, "largest_move_of_a_slab_atom_Å": 0.72, "the_last_copy_is_bonded": "C to 1 Ru", "the_last_copy's_wavenumbers_cm-1": "156 214 269 424 673 706 1132 1399 1409 2935 3008 3030", "structure_Å": "C 2.20 0.18 2.13; C 4.35 7.55 1.64; C 0.93 5.06 2.12; C 4.11 4.40 1.63; C 6.67 2.59 2.62; C -0.51 2.21 2.13; C 1.80 9.38 2.62; C -2.62 6.91 2.12"}}, {"copies": 9, "per_nm²": 9.3, "each_further_copy_eV": {"rev-vdW-DF2": -0.91, "r²SCAN+rVV10": -0.95, "optB88-vdW": -0.9, "RPBE": 0.03, "range": "0.98 eV, 141% of their mean size (0.05 eV without RPBE)", "signs": "too near zero to tell"}, "mean_of_all_copies_eV": {"rev-vdW-DF2": -1.68, "r²SCAN+rVV10": -1.58, "optB88-vdW": -1.67, "RPBE": -1.02}, "in_rev-vdW-DF2": {"copies_by_their_bonds": {"C to 1 Si": 4, "C to 1 Ru": 2, "C to 1 Ru and 1 Si; H to 1 Ru": 2, "C to 2 Ru and 1 Si; H to 1 Ru": 1}, "bonds_to_the_slab_Å": {"C–Ru": "2.19 to 2.53", "C–Si": "1.93 to 1.97", "H–Ru": "1.95 to 1.98"}, "to_the_nearest_other_copy_Å": "3.02 to 3.25", "mean_bader_charge_e": -0.56, "work_function_eV": 4.19, "largest_move_of_a_slab_atom_Å": 0.77, "the_last_copy_is_bonded": "C to 2 Ru and 1 Si; H to 1 Ru", "the_last_copy's_wavenumbers_cm-1": "256 310 461 550 659 810 1225 1350 1468 2423 2626 2917", "structure_Å": "C -0.03 7.50 2.66; C 9.14 2.13 2.14; C 7.93 4.90 2.64; C 4.33 4.64 1.69; C 5.37 0.48 2.50; C 1.27 4.77 2.19; C 7.07 8.74 1.75; C 2.26 1.69 1.73; C 4.25 7.69 1.45"}}, {"copies": 10, "per_nm²": 10.3, "each_further_copy_eV": {"rev-vdW-DF2": -0.54, "r²SCAN+rVV10": -0.33, "optB88-vdW": -0.51, "RPBE": 0.41, "range": "0.95 eV, 212% of their mean size (0.21 eV without RPBE)", "signs": "differ, but only by RPBE's"}, "mean_of_all_copies_eV": {"rev-vdW-DF2": -1.57, "r²SCAN+rVV10": -1.45, "optB88-vdW": -1.56, "RPBE": -0.87}, "in_rev-vdW-DF2": {"copies_by_their_bonds": {"C to 1 Si": 4, "C to 1 Ru": 2, "C to 1 Si; H to 1 Ru": 1, "C to 1 Ru and 1 Si": 1, "C to 2 Ru; H to 1 Ru": 1, "C to 1 Ru and 1 Si; H to 1 Ru": 1}, "bonds_to_the_slab_Å": {"C–Ru": "2.17 to 2.54", "C–Si": "1.92 to 1.96", "H–Ru": "1.96 to 1.99"}, "to_the_nearest_other_copy_Å": "2.92 to 3.28", "mean_bader_charge_e": -0.53, "work_function_eV": 4.14, "largest_move_of_a_slab_atom_Å": 0.76, "the_last_copy_is_bonded": "C to 1 Ru", "the_last_copy's_wavenumbers_cm-1": "281 316 426 455 691 728 1149 1421 1428 2972 3055 3082", "structure_Å": "C 2.67 4.89 1.64; C 0.25 6.97 2.68; C 7.53 7.07 2.13; C 10.02 0.29 2.40; C 7.10 2.20 2.59; C 2.46 1.80 1.57; C -0.33 3.91 1.77; C 4.19 7.79 1.53; C 4.96 0.10 2.53; C 5.62 4.71 2.12"}}, {"copies": 11, "per_nm²": 11.3, "mean_of_all_copies_eV": {"rev-vdW-DF2": -1.38, "r²SCAN+rVV10": -1.25, "optB88-vdW": -1.37, "RPBE": -0.66}, "in_rev-vdW-DF2": {"copies_by_their_bonds": {"C to 1 Si": 5, "C to 1 Ru": 3, "C to 1 Ru and 1 Si; H to 1 Ru": 1, "C to 2 Ru and 1 Si; H to 1 Ru (×2)": 1, "C to 2 Ru; H to 1 Ru": 1}, "bonds_to_the_slab_Å": {"C–Ru": "2.16 to 2.50", "C–Si": "1.90 to 1.99", "H–Ru": "1.83 to 1.94"}, "to_the_nearest_other_copy_Å": "2.78 to 3.09", "mean_bader_charge_e": -0.51, "work_function_eV": 4.22, "largest_move_of_a_slab_atom_Å": 0.85, "the_last_copy_is_bonded": "C to 1 Ru", "the_last_copy's_wavenumbers_cm-1": "337 365 453 533 704 720 1192 1445 1481 3127 3219 3240", "structure_Å": "C 3.61 4.43 2.68; C 5.67 7.18 2.74; C 5.90 2.61 1.62; C 7.53 5.31 1.25; C 7.84 0.11 2.13; C -2.08 8.79 1.60; C -0.13 6.48 2.24; C 1.74 2.18 2.59; C 4.63 0.10 2.52; C 9.12 2.81 2.04; C 2.64 6.99 2.17"}}, {"copies": 12, "per_nm²": 12.3, "mean_of_all_copies_eV": {"rev-vdW-DF2": -1.21, "r²SCAN+rVV10": -1.08, "optB88-vdW": -1.2, "RPBE": -0.46}, "in_rev-vdW-DF2": {"copies_by_their_bonds": {"C to 1 Si": 6, "C to 1 Ru": 4, "C to 1 Ru and 1 Si; H to 1 Ru (×2)": 2}, "bonds_to_the_slab_Å": {"C–Ru": "2.16 to 2.54", "C–Si": "1.88 to 1.98", "H–Ru": "1.92 to 1.93"}, "to_the_nearest_other_copy_Å": "2.77 to 2.89", "mean_bader_charge_e": -0.51, "work_function_eV": 4.28, "largest_move_of_a_slab_atom_Å": 0.85, "the_last_copy_is_bonded": "C to 1 Ru", "the_last_copy's_wavenumbers_cm-1": "375 419 448 571 678 710 1161 1449 1485 3127 3203 3247", "structure_Å": "C -0.87 4.27 1.30; C 2.51 9.06 1.30; C 3.16 4.91 2.78; C 7.59 7.08 2.11; C 4.48 7.47 2.65; C 1.10 2.69 2.65; C 9.93 0.13 2.78; C 4.22 2.29 2.11; C 6.20 4.69 2.12; C 7.27 2.04 1.88; C 0.50 6.82 1.88; C -0.57 9.48 2.12"}}, {"copies": 13, "per_nm²": 13.4, "mean_of_all_copies_eV": {"rev-vdW-DF2": -0.97, "r²SCAN+rVV10": -0.84, "optB88-vdW": -0.95, "RPBE": -0.23}, "in_rev-vdW-DF2": {"copies_by_their_bonds": {"C to 1 Ru": 5, "C to 1 Si": 4, "C to 1 Ru and 1 Si": 1, "C to 2 Ru; H to 1 Ru": 1, "C to 1 Ru and 1 Si; H to 1 Ru": 1, "C to 1 Ru and 1 Si; H to 1 Ru (×3)": 1}, "bonds_to_the_slab_Å": {"C–Ru": "2.14 to 2.52", "C–Si": "1.85 to 2.03", "H–Ru": "1.84 to 2.01"}, "to_the_nearest_other_copy_Å": "2.74 to 2.99", "mean_bader_charge_e": -0.47, "work_function_eV": 4.02, "largest_move_of_a_slab_atom_Å": 1.52, "the_last_copy_is_bonded": "C to 1 Ru", "the_last_copy's_wavenumbers_cm-1": "362 400 479 598 724 738 1189 1473 1487 3087 3200 3253", "structure_Å": "C 6.31 3.16 1.70; C 1.82 1.82 2.77; C 7.58 5.86 2.01; C -2.28 8.72 1.62; C 5.62 7.67 3.24; C 2.59 7.52 2.16; C 4.60 0.79 1.73; C 3.53 4.35 2.72; C 4.66 6.34 0.68; C -0.08 7.57 2.98; C 0.64 4.97 2.26; C -0.80 2.47 2.10; C 7.56 0.40 2.19"}}], "denser_layers": "The search stopped once further copies bound over 3.5 eV more weakly than a lone one on PET-MAD. Beyond 10 in the cell further copies are unbound against CH3(g) in every method, so those rows are forced packings. A real layer may saturate well before that, or take up more by rebuilding the face further.", "lower_structures": ["In rev-vdW-DF2, with 13 in the cell, a start in which a copy broke up ended 0.55 eV a cell lower, so that layer is at best metastable."], "whether_the_methods_agree_on_further_copies": {"margin_eV": 0.05, "on_each_member's_sign": {"agree": 5, "disagree": 1, "too_close_to_tell": 1}, "on_each_pair's_order": {"agree": 15, "disagree": 4, "too_close_to_tell": 2}}, "doubts": ["Some of these results are doubtful; see the notes after them."], "notes_on_the_results": {"doubts": ["With 11, 12, 13 in the cell, atoms of the slab move by up to 1.5 Å, which the listed structures don't show. So those energies include a lifting of atoms or a rebuilding of the face, which wasn't searched for itself. They can lie several eV a cell above the lowest, so no further copy's energy is listed between such a row and the next."]}, "run_times": ["a search for a fragment's layers with the learned potential PET-MAD (120 atoms): 3,605 s on 16 vCPUs (AMD EPYC).", "anneals by molecular dynamics, and relaxations with a learned potential, and not DFT, 10 runs (68 to 116 atoms): 97 to 123 s each on one shared H100.", "relaxations with a learned potential, and not DFT, 10 runs (68 to 116 atoms): 2 to 3 s each on one shared H100.", "rev-vdW-DF2 relaxation of a slab in our DFT code, 43 runs (64 to 116 atoms): 22 to 265 s each on 16 vCPUs (AMD EPYC, Intel Xeon).", "rev-vdW-DF2 single point on a slab in our DFT code, with a search for lower electronic states, 12 runs (64 to 116 atoms): 13 to 408 s each on 16 vCPUs (AMD EPYC).", "r²SCAN+rVV10 single point on a slab in our DFT code, with a search for lower electronic states, 11 runs (64 to 116 atoms): 57 to 162 s each on 16 vCPUs (AMD EPYC).", "optB88-vdW single point on a slab in our DFT code, with a search for lower electronic states, 11 runs (64 to 116 atoms): 25 to 62 s each on 16 vCPUs (AMD EPYC).", "RPBE single point on a slab in our DFT code, with a search for lower electronic states, 11 runs (64 to 116 atoms): 15 to 46 s each on 16 vCPUs (AMD EPYC).", "rev-vdW-DF2 force constants of an adsorbate by finite differences in our DFT code, 10 runs (68 to 116 atoms): 278 to 415 s each on 16 vCPUs (AMD EPYC)."]}